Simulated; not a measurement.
{"step": "acac* → CH3C(O)CHC(CH2)O* + H*", "abbreviations": {"acac": "acetylacetonate, C5H7O2"}, "face": "NiSi(010)", "about": "Part of a network of reactions for the thermal atomic layer deposition of NiSi on itself. The slab was cut from the crystal at rev-vdW-DF2's lattice (a = 5.156, b = 3.364, c = 5.600 Å), and is 6.7 Å thick, with its lowest 40% of atoms held and Ni and Si outermost. In rev-vdW-DF2 its surface energy is 16% above that of the lowest face that was tried, (111), at chemical potentials midway between those of the film's equilibria with its two neighbouring solids. In rev-vdW-DF2's tests of this slab with Cl, CO and an adatom, a finer k-mesh than the energies' moved an energy of adsorption by up to 0.01 eV (0.9%), a wider cell (where the site was the same) by 0.05 eV (3.9%), and more held layers by 0.03 eV (2.3%), where the percentages are of those energies' mean size. Large adsorbates in the wide cell also shift the top atoms sideways, by up to 0.5 Å, which those tests don't cover. ", "method": "Plane-wave PAW DFT in our DFT code. rev-vdW-DF2 made the structures and vibrations, from starts that learned potentials proposed, and r²SCAN+rVV10, optB88-vdW and RPBE are single points on those structures. optB88-vdW is close kin to rev-vdW-DF2, so their agreement shows little, and RPBE has no dispersion, so it binds large fragments too weakly. A star marks what is adsorbed. Each fragment is alone in its cell on a clean face, where a film that grows is crowded and rough. Energies are electronic, with no zero-point energy unless they say so. The slab is Ni40Si40, with its lowest 32 atoms held, in a cell of 1.16 nm² by 25 Å, with a dipole correction. Its k-mesh is 2×2 shifted for structures and 3×3 shifted for energies, which are extrapolated from a Gaussian smearing of 0.2 eV. Each energy had a search for lower electronic states. rev-vdW-DF2's also tested for a magnet, and the other methods have spin only where it found one. Wavenumbers are with the slab held still, so by the reduced mass the stretch of a bond to one of its atoms is too low, by up to about half where that atom is much the lighter. Reactants and products are each at their lowest found, and apart, from runs that aren't among those timed here. Atoms count as bonded within 1.22 times the sum of their covalent radii plus 0.1 Å, and hollows of different stacking aren't told apart.", "search": "The learned potential PET-MAD began 18 scans and 40 guesses with the bonds half made, and refined the lowest, which it also tried at 24 other places. Another learned potential climbed from 32 copies of the lowest tops. DFT tried 2 of the lowest paths, and a lower one may exist. Moves between sites and conformers are taken to be faster than the step. One calculator jumped between all these structures, which is the likely cause of any warning on its trajectory's energy.", "known_errors": ["Against 15 barriers of small molecules on Ru, Rh, Ir and NiAl, derived from measurements (three are those of functionals that match molecular beams, one of them RPBE), the mean absolute error was 0.41 eV (46% of the mean size) in rev-vdW-DF2, 0.50 (55%) in r²SCAN+rVV10, 0.35 (39%) in optB88-vdW and 0.16 (18%) in RPBE. On average rev-vdW-DF2 put the 7 from the gas 0.56 eV (77%) too low, the 5 splittings on the surface 0.29 eV (31%) too low and the 3 recombinations 0.28 eV (22%) too high. In rev-vdW-DF2, 29 differences between them of over 0.2 eV (0.87 on average) were 58% off, and 86% had the right sign. So rev-vdW-DF2 missed our pass mark (0.2 eV and 25%, with differences under 50% off and 85% right in sign). RPBE met it. Trends between faces are barely tested. No measured case had a halogen, a precursor or a large ligand, or was on Mo or a silicide.", "A random 162 steps were searched again on PET-MAD alone, about three times as hard and from another seed. In rev-vdW-DF2 its top was over 0.1 eV lower (about 14% of a typical barrier) in 24, and that much higher in 11. Only 10 of the lower ones were converged saddles that lead to the products, and those were at most 0.5 eV lower.", "As a test of the program alone, VASP made r²SCAN+rVV10 single points on the same structures for 1099 steps of smaller fragments without spin. Its barriers differed from our DFT code's by a mean 0.004 eV (0.6% of their mean size), and by at most 0.03."], "outcome": "The top is a saddle that was converged on DFT's forces, with a negative curvature along its mode. DFT relaxations from its two sides gave the structures before and after it. Those could stop at 0.05 eV/Å, so either may be a shelf and no true minimum.", "top_above_the_reactants_eV": {"rev-vdW-DF2": 1.08, "r²SCAN+rVV10": 1.16, "optB88-vdW": 1.17, "RPBE": 1.28, "range": "0.20 eV, 17% of their mean size (0.09 eV without RPBE)"}, "reaction_energy_eV": {"rev-vdW-DF2": 0.0, "r²SCAN+rVV10": -0.13, "optB88-vdW": 0.02, "RPBE": 0.07, "range": "0.20 eV, of values near zero (0.15 eV without RPBE)", "signs": "differ, but only by RPBE's"}, "rates": {"about": "By transition-state theory, at kT/h over the highest in free energy of the top and the two sides, with no tunnelling, diffusion or count of equivalent paths. Where two fragments meet, a constant is per site, and is to be multiplied by both coverages. The adsorbate's atoms vibrate harmonically on a rigid slab, with imaginary modes and those under 50 cm⁻¹ raised to that, which understates the entropy of what is loosely bound.", "°C": [200, 300, 400], "forward": {"rev-vdW-DF2_zero_point_change_to_the_top_eV": -0.16, "rev-vdW-DF2_prefactor_over_the_top_at_300_°C_per_s": "2.9e+12", "log10_rate_constant_per_s": {"rev-vdW-DF2": [2.6, 4.3, 5.6], "r²SCAN+rVV10": [1.7, 3.6, 5.0], "optB88-vdW": [1.7, 3.6, 4.9], "RPBE": [0.4, 2.6, 4.1], "range": [2.2, 1.7, 1.5], "range_without_RPBE": [0.9, 0.7, 0.7]}}, "backward": {"rev-vdW-DF2_zero_point_change_to_the_top_eV": -0.07, "rev-vdW-DF2_prefactor_over_the_top_at_300_°C_per_s": "4.4e+12", "log10_rate_constant_per_s": {"rev-vdW-DF2": [1.9, 3.8, 5.2], "r²SCAN+rVV10": [-0.4, 1.9, 3.5], "optB88-vdW": [1.1, 3.2, 4.6], "RPBE": [0.4, 2.6, 4.1], "range": [2.3, 1.9, 1.7], "range_without_RPBE": [2.3, 1.9, 1.7]}}}, "in_rev-vdW-DF2": {"apart": {"acac*": "C to 1 Ni and 1 Si; O to 1 Si (×2); C to 1 Ni; C to 1 Si", "CH3C(O)CHC(CH2)O*": "C to 1 Si; O to 1 Si (×2); C to 1 Ni; C to 1 Ni and 1 Si", "H*": "H to 1 Si"}, "along_the_path": {"before": {"eV_against_the_top_on_the_structures_mesh": -0.89, "parting_C10–H11_Å": 1.1, "bonded": "C to 1 Si; O to 1 Si (×2); C to 1 Ni"}, "top": {"eV_against_the_top_on_the_structures_mesh": 0.0, "parting_C10–H11_Å": 1.65, "bonded": "C to 1 Si; O to 1 Si (×2); C to 1 Ni (×3); H to 1 Ni"}, "after": {"eV_against_the_top_on_the_structures_mesh": -0.28, "parting_C10–H11_Å": 2.38, "bonded": "C to 1 Si; O to 1 Si (×2); C to 1 Ni (×2); H to 2 Ni"}}, "at_the_top": {"bonds_to_the_slab_Å": {"C5–Si(s)": [2.01], "O6–Si(s)": [1.7], "C7–Ni(s)": [2.1], "C9–Ni(s)": [2.33], "C10–Ni(s)": [2.14], "H11–Ni(s)": [1.55], "O14–Si(s)": [1.73]}, "own_bonds_Å": {"C1–C5": 1.52, "C5–O6": 1.45, "C5–C7": 1.53, "C7–C9": 1.43, "C9–C10": 1.44, "C9–O14": 1.38}, "bader_charge_e": -2.3, "bader_charges_e": {"C1": 0.03, "C5": -0.08, "O6": -1.3, "C7": -0.13, "C9": 0.45, "C10": -0.1, "O14": -1.32}, "work_function_eV": {"clean": 5.01, "with_it": 4.45}, "d_band_centre_of_the_bonded_atoms_when_clean_eV": -1.77, "largest_move_of_a_slab_atom_Å": 0.21, "wavenumbers_cm-1": "913i 123 164 181 207 239 259 292 312 328 406 430 455 519 524 570 643 654 761 828 862 869 910 985 1037 1050 1066 1121 1168 1229 1344 1364 1423 1424 1432 1677 2929 2963 2996 3019 3021 3101", "structure_Å": "C1 0.00 0.00 2.93; H2 0.51 -0.50 3.77; H3 -1.01 -0.42 2.82; H4 -0.09 1.07 3.15; C5 0.80 -0.20 1.64; O6 0.85 -1.63 1.39; C7 2.24 0.27 1.75; H8 2.83 -0.33 2.45; C9 2.52 1.67 1.80; C10 3.73 2.32 2.25; H11 4.21 3.45 1.15; H12 4.53 1.68 2.64; H13 3.56 3.22 2.84; O14 1.48 2.53 1.50; Si(s) -0.18 0.55 0.07; Si(s) 1.81 -1.91 0.02; Ni(s) 3.34 -0.19 0.02; Ni(s) 4.01 2.30 0.12; Si(s) 1.79 3.17 -0.07"}}, "run_times": ["a search for a fragment's poses with the learned potential PET-MAD (94 atoms): 841 s on 16 vCPUs (AMD EPYC).", "a search for a step's saddles with the learned potential PET-MAD (94 atoms): 651 s on 16 vCPUs (AMD EPYC).", "rev-vdW-DF2 search for a saddle and its ends in our DFT code, with the learned potential PET-MAD choosing the steps (94 atoms): 667 s on 16 vCPUs (AMD EPYC).", "rev-vdW-DF2 relaxation of a slab in our DFT code (80 atoms): 40 s on 16 vCPUs (Intel Xeon).", "rev-vdW-DF2 single point on a slab in our DFT code, with a search for lower electronic states, 3 runs (80 to 94 atoms): 38 to 545 s each on 16 vCPUs (Intel Xeon).", "r²SCAN+rVV10 single point on a slab in our DFT code, with a search for lower electronic states, 2 runs (80 to 94 atoms): 439 to 477 s each on 16 vCPUs (Intel Xeon).", "optB88-vdW single point on a slab in our DFT code, with a search for lower electronic states, 2 runs (80 to 94 atoms): 35 to 67 s each on 16 vCPUs (AMD EPYC).", "RPBE single point on a slab in our DFT code, with a search for lower electronic states, 2 runs (80 to 94 atoms): 28 to 57 s each on 16 vCPUs (AMD EPYC).", "searches for saddles and their ends with a learned potential, and not DFT (94 atoms): 12 s on one shared H100.", "rev-vdW-DF2 force constants of an adsorbate by finite differences in our DFT code, 3 runs (94 atoms): 341 to 878 s each on 16 vCPUs (AMD EPYC, Intel Xeon)."]}